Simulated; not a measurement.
{"formula": "Ti3NiRh2GaAl2", "space_group": "Amm2", "property": "orbital make-up of the electronic states", "method": {"name": "r²SCAN, with Löwdin's projections of the states", "program": "our DFT code", "known_error": "In our tests on 61 crystals, our DFT code and VASP agreed within 0.05 eV on a centre and 1 point on a share nine times in ten, but another choice of orbitals often changes a share by 10 to 60% of itself, and typically moves a centre by 0.1 eV, or by 0.3 for an early metal's d and 0.7 for a metal's p."}, "notes": ["Our DFT code projects the states on free atoms' orbitals, made orthogonal by Löwdin's method, and our own script averages over energy, so counts and shares are approximate.", "A shell's centre is the mean energy of the middle 80% of its filled states, over all its element's atoms, and its marks are the means around their 10% and 90% points. Its count includes its share of the bonds, so a formally empty shell has one too.", "Energies are from the Fermi level, and states are counted down to −12 eV, or −17 for Ti 3d, Ga 4s, Ga 4p and Al 3p. A shell may have gaps between its marks, so its centre is a mean and needn't be a level. Weight in a distant band can pull a mark far out, and the centre too.", "Densities of states are of both spins, and are converged to about 5%, except beside narrow peaks and in dips. Those at the Fermi level are averaged over about 0.1 eV, so beside a steep edge they take in its tail.", "The rest of the states lies in shells that aren't named, such as most elements' outer s, or in no orbital, as between the atoms. Most metals' empty p shells aren't projected on, so their neighbours' counts and shares take in part of that weight."], "structure": {"cell": {"a": 3.022, "b": 12.206, "c": 7.105}, "sites": [["Ti", "2a", 0, 0, 0], ["Ti", "4d", 0, 0.1931, 0.4107], ["Ni", "2a", 0, 0, 0.6024], ["Rh", "4e", 0.5, 0.1692, 0.1029], ["Ga", "2b", 0.5, 0, 0.336], ["Al", "4e", 0.5, 0.131, 0.7399]], "relaxed_in": "r²SCAN", "starting_structure": "a calculated one from the Open Quantum Materials Database"}, "values": {"filled_shells": {"Ti 3d": {"electrons_per_atom": 2.8, "centre_eV": -2.1, "lower_mark_eV": -4.7, "upper_mark_eV": -0.4}, "Ni 3d": {"electrons_per_atom": 8.9, "centre_eV": -2.31, "lower_mark_eV": -3.6, "upper_mark_eV": -1.0}, "Rh 4d": {"electrons_per_atom": 8.3, "centre_eV": -3.28, "lower_mark_eV": -4.6, "upper_mark_eV": -1.9}, "Ga 4s": {"electrons_per_atom": 1.2, "centre_eV": -7.06, "lower_mark_eV": -9.3, "upper_mark_eV": -2.7}, "Ga 4p": {"electrons_per_atom": 2.5, "centre_eV": -3.2, "lower_mark_eV": -6.7, "upper_mark_eV": -0.6}, "Al 3p": {"electrons_per_atom": 2.4, "centre_eV": -3.17, "lower_mark_eV": -6.4, "upper_mark_eV": -0.6}}, "states_at_the_fermi_level_per_eV_per_atom": 0.21, "mean_states_per_eV_per_atom_in_ranges_from_the_fermi_level": {"−1.5 to 0 eV": 0.67, "−0.3 to 0 eV": 0.45, "0 to 0.3 eV": 0.37, "0 to 1.5 eV": 0.86}, "shares_at_the_fermi_level_percent": {"Ti 3d": 51, "Al 3p": 13, "Ni 3d": 13, "Rh 4d": 9, "Ga 4p": 7, "the rest": 7}, "states_at_the_fermi_level_per_eV_per_atom_of_its_element": {"Ti 3d": 0.32, "Ni 3d": 0.24, "Rh 4d": 0.085, "Ga 4s": 0.007, "Ga 4p": 0.13, "Al 3p": 0.13}}, "ground_state": {"method": "r²SCAN", "program": "our DFT code", "energy_above_hull_meV_per_atom": 43, "magnetic_order": "none"}, "notes_on_the_results": {"notes": ["Within 1.5 eV of the Fermi level the density of states, per eV and atom and averaged over about 0.1 eV, is highest (1.59) at +1.35 eV. Within 1.5 eV of the Fermi level it is lowest (0.21) at the Fermi level."]}, "run_times": {"this_property": ["Our DFT code, r²SCAN single point with density of states (9 atoms, 432 k-points, 2,662-point k-mesh for the density of states): 40 s on 16 vCPUs (AMD EPYC)."]}}